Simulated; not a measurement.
{"series": "AlN with 6 Be on cation sites and 6 X on cation sites, in a cell of 48 formula units, stress-free", "what_changes": "the element X", "about": "These values are gathered from the members' own records, and the series may have further members that aren't given here. A pair of members is compared in the methods that have both. The methods disagree on it if two put it in opposite orders, each by more than any stated margin, and it's otherwise too close to tell if one is within that margin. Signs are counted likewise. A percentage is null where the mean size is within the margin. Agreement between methods doesn't show that they're right.", "quantities": [{"quantity": "the rock salt phase's energy over the wurtzite phase's, in meV per formula unit", "methods_and_checks": ["DFT, from structures that the learned potential PET-MAD proposed. Each semilocal functional has its own relaxations, and any other method is a single point on those of r²SCAN+rVV10. Rock salt's cations are always quasi-random. The nearest checks against measurements follow, for r²SCAN+rVV10. The dopant's share past which rock salt is lower than wurtzite, against where it first appears in films: 33% off on 4 values (mark 25%). This missed our marks. It's 49% against 35 to 40% in AlScN, 37% against 58% in ZnMgO, and 19% against 30% in AlCrN."], "members": [{"member": "Ti", "r²SCAN+rVV10": 227.6, "r²SCAN": 266.5, "PBEsol": 144.4, "LDA": 127.1, "HSE06": 223.9}, {"member": "Zr", "r²SCAN+rVV10": 247.3, "r²SCAN": 283.7, "PBEsol": 163.9, "LDA": 152.6, "HSE06": 237.7}, {"member": "Hf", "r²SCAN+rVV10": 234.1, "r²SCAN": 271.6, "PBEsol": 155.2, "LDA": 144.0, "HSE06": 227.5}, {"member": "Si", "r²SCAN+rVV10": 411.1, "r²SCAN": 449.5, "PBEsol": 306.6, "LDA": 294.9, "HSE06": 396.6}, {"member": "Ge", "r²SCAN+rVV10": 431.3, "r²SCAN": 469.9, "PBEsol": 340.4, "LDA": 331.5, "HSE06": 428.2}, {"member": "Sn", "r²SCAN+rVV10": 384.2, "r²SCAN": 421.5, "PBEsol": 310.4, "LDA": 302.7, "HSE06": 385.5}], "agreement": {"margin": 2.0, "all methods": {"on_each_member's_sign": {"agree": 6, "disagree": 0}, "on_each_pair's_order": {"agree": 14, "disagree": 1}}, "r²SCAN against r²SCAN+rVV10": {"on_each_member's_sign": {"agree": 6, "disagree": 0}, "on_each_pair's_order": {"agree": 15, "disagree": 0}, "mean_difference": 37.8, "mean_absolute_difference_as_percent_of_the_mean_size": 11.7, "mean_absolute_difference_in_changes_between_members_as_percent_of_their_mean_size": 1.0}, "PBEsol against r²SCAN+rVV10": {"on_each_member's_sign": {"agree": 6, "disagree": 0}, "on_each_pair's_order": {"agree": 14, "disagree": 1}, "mean_difference": -85.8, "mean_absolute_difference_as_percent_of_the_mean_size": 26.6, "mean_absolute_difference_in_changes_between_members_as_percent_of_their_mean_size": 11.2}, "LDA against r²SCAN+rVV10": {"on_each_member's_sign": {"agree": 6, "disagree": 0}, "on_each_pair's_order": {"agree": 14, "disagree": 1}, "mean_difference": -97.1, "mean_absolute_difference_as_percent_of_the_mean_size": 30.1, "mean_absolute_difference_in_changes_between_members_as_percent_of_their_mean_size": 12.4}, "HSE06 against r²SCAN+rVV10": {"on_each_member's_sign": {"agree": 6, "disagree": 0}, "on_each_pair's_order": {"agree": 15, "disagree": 0}, "mean_difference": -6.03, "mean_absolute_difference_as_percent_of_the_mean_size": 2.0, "mean_absolute_difference_in_changes_between_members_as_percent_of_their_mean_size": 6.0}}}, {"quantity": "the wurtzite phase's gap, in eV", "methods_and_checks": ["DFT, from structures that the learned potential PET-MAD proposed. Each semilocal functional has its own relaxations, and any other method is a single point on those of r²SCAN+rVV10. The gap counts a defect's level. The nearest checks against measurements follow. The HSE06 gap, against AlScN, AlBN, AlYN and ZnMgO films: 12% off on 13 values (mark 10%); the changes are 39% off; 7 of 8 go the right way. This missed our marks."], "members": [{"member": "Ti", "r²SCAN+rVV10": 2.03, "r²SCAN": 2.04, "PBEsol": 1.74, "LDA": 1.71, "HSE06": 2.91}, {"member": "Zr", "r²SCAN+rVV10": 2.59, "r²SCAN": 2.62, "PBEsol": 2.22, "LDA": 2.18, "HSE06": 3.38}, {"member": "Hf", "r²SCAN+rVV10": 2.83, "r²SCAN": 2.86, "PBEsol": 2.4, "LDA": 2.37, "HSE06": 3.6}, {"member": "Si", "r²SCAN+rVV10": 4.17, "r²SCAN": 4.18, "PBEsol": 3.47, "LDA": 3.63, "HSE06": 4.95}, {"member": "Ge", "r²SCAN+rVV10": 3.41, "r²SCAN": 3.41, "PBEsol": 2.8, "LDA": 2.99, "HSE06": 4.28}, {"member": "Sn", "r²SCAN+rVV10": 2.55, "r²SCAN": 2.56, "PBEsol": 2.03, "LDA": 2.15, "HSE06": 3.39}], "agreement": {"margin": 0.03, "all methods": {"on_each_member's_sign": {"agree": 6, "disagree": 0}, "on_each_pair's_order": {"agree": 14, "disagree": 0, "too_close_to_tell": 1}}, "r²SCAN against r²SCAN+rVV10": {"on_each_member's_sign": {"agree": 6, "disagree": 0}, "on_each_pair's_order": {"agree": 15, "disagree": 0}, "mean_difference": 0.015, "mean_absolute_difference_as_percent_of_the_mean_size": 0.5, "mean_absolute_difference_in_changes_between_members_as_percent_of_their_mean_size": 1.6}, "PBEsol against r²SCAN+rVV10": {"on_each_member's_sign": {"agree": 6, "disagree": 0}, "on_each_pair's_order": {"agree": 15, "disagree": 0}, "mean_difference": -0.487, "mean_absolute_difference_as_percent_of_the_mean_size": 16.6, "mean_absolute_difference_in_changes_between_members_as_percent_of_their_mean_size": 21.2}, "LDA against r²SCAN+rVV10": {"on_each_member's_sign": {"agree": 6, "disagree": 0}, "on_each_pair's_order": {"agree": 14, "disagree": 0, "too_close_to_tell": 1}, "mean_difference": -0.425, "mean_absolute_difference_as_percent_of_the_mean_size": 14.5, "mean_absolute_difference_in_changes_between_members_as_percent_of_their_mean_size": 9.5}, "HSE06 against r²SCAN+rVV10": {"on_each_member's_sign": {"agree": 6, "disagree": 0}, "on_each_pair's_order": {"agree": 14, "disagree": 0, "too_close_to_tell": 1}, "mean_difference": 0.822, "mean_absolute_difference_as_percent_of_the_mean_size": 28.0, "mean_absolute_difference_in_changes_between_members_as_percent_of_their_mean_size": 6.4}}}, {"quantity": "the barrier to uniform reversal by the layered hexagonal structure, in meV per formula unit", "methods_and_checks": ["DFT, from structures that the learned potential PET-MAD proposed. Each semilocal functional has its own relaxations, and any other method is a single point on those of r²SCAN+rVV10. A barrier is its top over the starting state, so it leaves out the larger climb from any lower structure on the way. Barriers have no measured values. The nearest checks against measurements follow, for r²SCAN+rVV10. The steepest slope of a uniform reversal's energy against its polarisation, in stress-free cells, against alloy films' coercive fields: 4.0 times as large on 9 values (mark 50%). This missed our marks. In clamped AlScN it's 6 times. Films switch by nuclei and moving walls. That slope's relative changes, against those of coercive fields: the changes are 39% off; 12 of 14 go the right way. This met our marks."], "members": [{"member": "Ti", "r²SCAN+rVV10": 146.9, "r²SCAN": 155.9, "PBEsol": 114.5, "LDA": 109.9, "HSE06": 146.2}, {"member": "Zr", "r²SCAN+rVV10": 173.9, "r²SCAN": 181.5, "PBEsol": 139.0, "LDA": 138.5, "HSE06": 168.4}, {"member": "Hf", "r²SCAN+rVV10": 168.1, "r²SCAN": 175.7, "PBEsol": 136.3, "LDA": 135.0, "HSE06": 165.5}, {"member": "Si", "r²SCAN+rVV10": 270.3, "r²SCAN": 278.7, "PBEsol": 232.9, "LDA": 232.5, "HSE06": 266.1}, {"member": "Ge", "r²SCAN+rVV10": 291.7, "r²SCAN": 299.9, "PBEsol": 257.5, "LDA": 259.8, "HSE06": 289.3}, {"member": "Sn", "r²SCAN+rVV10": 275.3, "r²SCAN": 282.4, "PBEsol": 247.2, "LDA": 250.6, "HSE06": 273.9}], "agreement": {"margin": 2.0, "all methods": {"on_each_member's_sign": {"agree": 6, "disagree": 0}, "on_each_pair's_order": {"agree": 15, "disagree": 0}}, "r²SCAN against r²SCAN+rVV10": {"on_each_member's_sign": {"agree": 6, "disagree": 0}, "on_each_pair's_order": {"agree": 15, "disagree": 0}, "mean_difference": 7.98, "mean_absolute_difference_as_percent_of_the_mean_size": 3.6, "mean_absolute_difference_in_changes_between_members_as_percent_of_their_mean_size": 1.1}, "PBEsol against r²SCAN+rVV10": {"on_each_member's_sign": {"agree": 6, "disagree": 0}, "on_each_pair's_order": {"agree": 15, "disagree": 0}, "mean_difference": -33.1, "mean_absolute_difference_as_percent_of_the_mean_size": 15.0, "mean_absolute_difference_in_changes_between_members_as_percent_of_their_mean_size": 5.0}, "LDA against r²SCAN+rVV10": {"on_each_member's_sign": {"agree": 6, "disagree": 0}, "on_each_pair's_order": {"agree": 15, "disagree": 0}, "mean_difference": -33.3, "mean_absolute_difference_as_percent_of_the_mean_size": 15.1, "mean_absolute_difference_in_changes_between_members_as_percent_of_their_mean_size": 7.3}, "HSE06 against r²SCAN+rVV10": {"on_each_member's_sign": {"agree": 6, "disagree": 0}, "on_each_pair's_order": {"agree": 15, "disagree": 0}, "mean_difference": -2.8, "mean_absolute_difference_as_percent_of_the_mean_size": 1.3, "mean_absolute_difference_in_changes_between_members_as_percent_of_their_mean_size": 2.9}}}, {"quantity": "the barrier on the lowest free path found, in meV per formula unit", "methods_and_checks": ["DFT, from structures that the learned potential PET-MAD proposed. Each semilocal functional has its own relaxations, and any other method is a single point on those of r²SCAN+rVV10. A barrier is its top over the starting state, so it leaves out the larger climb from any lower structure on the way. On a free path the rows of atoms needn't reverse in step, so its barrier depends on the cell's size. The main method is r²SCAN+rVV10. The other methods have only the saddle that is highest in the main one. Barriers have no measured values. The nearest checks against measurements follow, for r²SCAN+rVV10. The steepest slope of a uniform reversal's energy against its polarisation, in stress-free cells, against alloy films' coercive fields: 4.0 times as large on 9 values (mark 50%). This missed our marks. In clamped AlScN it's 6 times. Films switch by nuclei and moving walls. That slope's relative changes, against those of coercive fields: the changes are 39% off; 12 of 14 go the right way. This met our marks."], "members": [{"member": "Ti", "r²SCAN+rVV10": 67.4, "r²SCAN": 64.0, "PBEsol": 66.3, "LDA": 69.0, "HSE06": 64.3}, {"member": "Zr", "r²SCAN+rVV10": 55.5, "r²SCAN": 52.5, "PBEsol": 56.4, "LDA": 58.3, "HSE06": 53.0}, {"member": "Hf", "r²SCAN+rVV10": 60.5, "r²SCAN": 56.4, "PBEsol": 60.2, "LDA": 63.2, "HSE06": 56.4}, {"member": "Si", "r²SCAN+rVV10": 76.2, "r²SCAN": 72.2, "PBEsol": 76.0, "LDA": 79.4, "HSE06": 73.3}, {"member": "Ge", "r²SCAN+rVV10": 81.5, "r²SCAN": 77.6, "PBEsol": 80.1, "LDA": 83.5, "HSE06": 78.0}, {"member": "Sn", "r²SCAN+rVV10": 72.7, "r²SCAN": 68.7, "PBEsol": 72.4, "LDA": 75.2, "HSE06": 69.0}], "agreement": {"margin": 2.0, "all methods": {"on_each_member's_sign": {"agree": 6, "disagree": 0}, "on_each_pair's_order": {"agree": 15, "disagree": 0}}, "r²SCAN against r²SCAN+rVV10": {"on_each_member's_sign": {"agree": 6, "disagree": 0}, "on_each_pair's_order": {"agree": 15, "disagree": 0}, "mean_difference": -3.73, "mean_absolute_difference_as_percent_of_the_mean_size": 5.4, "mean_absolute_difference_in_changes_between_members_as_percent_of_their_mean_size": 4.1}, "PBEsol against r²SCAN+rVV10": {"on_each_member's_sign": {"agree": 6, "disagree": 0}, "on_each_pair's_order": {"agree": 15, "disagree": 0}, "mean_difference": -0.4, "mean_absolute_difference_as_percent_of_the_mean_size": 1.0, "mean_absolute_difference_in_changes_between_members_as_percent_of_their_mean_size": 7.8}, "LDA against r²SCAN+rVV10": {"on_each_member's_sign": {"agree": 6, "disagree": 0}, "on_each_pair's_order": {"agree": 15, "disagree": 0}, "mean_difference": 2.47, "mean_absolute_difference_as_percent_of_the_mean_size": 3.6, "mean_absolute_difference_in_changes_between_members_as_percent_of_their_mean_size": 5.8}, "HSE06 against r²SCAN+rVV10": {"on_each_member's_sign": {"agree": 6, "disagree": 0}, "on_each_pair's_order": {"agree": 15, "disagree": 0}, "mean_difference": -3.3, "mean_absolute_difference_as_percent_of_the_mean_size": 4.8, "mean_absolute_difference_in_changes_between_members_as_percent_of_their_mean_size": 5.9}}}, {"quantity": "the polarisation that reverses by the layered hexagonal structure, in μC/cm²", "methods_and_checks": ["DFT, from structures that the learned potential PET-MAD proposed. Each semilocal functional has its own relaxations, and any other method is a single point on those of r²SCAN+rVV10. The nearest checks against measurements follow, for r²SCAN+rVV10. The polarisation, against the remanent one of AlScN, AlBN, AlYN, AlGdN, GaScN and ZnMgO films: 7% off on 15 values (mark 10%); the changes are 37% off; 6 of 6 go the right way. This met our marks."], "members": [{"member": "Ti", "r²SCAN+rVV10": 129.9, "r²SCAN": 129.9, "PBEsol": 128.3, "LDA": 129.6}, {"member": "Zr", "r²SCAN+rVV10": 120.3, "r²SCAN": 120.1, "PBEsol": 119.8, "LDA": 121.3}, {"member": "Hf", "r²SCAN+rVV10": 121.8, "r²SCAN": 121.5, "PBEsol": 120.7, "LDA": 122.4}, {"member": "Si", "r²SCAN+rVV10": 140.0, "r²SCAN": 139.7, "PBEsol": 139.0, "LDA": 141.2}, {"member": "Ge", "r²SCAN+rVV10": 138.8, "r²SCAN": 138.4, "PBEsol": 137.8, "LDA": 140.0}, {"member": "Sn", "r²SCAN+rVV10": 133.2, "r²SCAN": 132.9, "PBEsol": 132.6, "LDA": 134.7}], "agreement": {"margin": 0.3, "all methods": {"on_each_member's_sign": {"agree": 6, "disagree": 0}, "on_each_pair's_order": {"agree": 15, "disagree": 0}}, "r²SCAN against r²SCAN+rVV10": {"on_each_member's_sign": {"agree": 6, "disagree": 0}, "on_each_pair's_order": {"agree": 15, "disagree": 0}, "mean_difference": -0.25, "mean_absolute_difference_as_percent_of_the_mean_size": 0.2, "mean_absolute_difference_in_changes_between_members_as_percent_of_their_mean_size": 1.5}, "PBEsol against r²SCAN+rVV10": {"on_each_member's_sign": {"agree": 6, "disagree": 0}, "on_each_pair's_order": {"agree": 15, "disagree": 0}, "mean_difference": -0.967, "mean_absolute_difference_as_percent_of_the_mean_size": 0.7, "mean_absolute_difference_in_changes_between_members_as_percent_of_their_mean_size": 4.6}, "LDA against r²SCAN+rVV10": {"on_each_member's_sign": {"agree": 6, "disagree": 0}, "on_each_pair's_order": {"agree": 15, "disagree": 0}, "mean_difference": 0.867, "mean_absolute_difference_as_percent_of_the_mean_size": 0.7, "mean_absolute_difference_in_changes_between_members_as_percent_of_their_mean_size": 7.2}}}]}